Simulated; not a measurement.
{"formula": "MgPd6In", "space_group": "P-6m2", "property": "orbital make-up of the electronic states", "method": {"name": "r²SCAN, with Löwdin's projections of the states", "program": "our DFT code", "known_error": "In our tests on 61 crystals, our DFT code and VASP agreed within 0.05 eV on a centre and 1 point on a share nine times in ten, but another choice of orbitals often changes a share by 10 to 60% of itself, and typically moves a centre by 0.1 eV, or by 0.3 for an early metal's d and 0.7 for a metal's p."}, "notes": ["Our DFT code projects the states on free atoms' orbitals, made orthogonal by Löwdin's method, and our own script averages over energy, so counts and shares are approximate.", "A shell's centre is the mean energy of the middle 80% of its filled states, over all its element's atoms, and its marks are the means around their 10% and 90% points. Its count includes its share of the bonds, so a formally empty shell has one too.", "Energies are from the Fermi level, and states are counted down to −12 eV, or −17 for In 5s and In 5p. A shell may have gaps between its marks, so its centre is a mean and needn't be a level. Weight in a distant band can pull a mark far out, and the centre too.", "Densities of states are of both spins, and are converged to about 5%, except beside narrow peaks and in dips. Those at the Fermi level are averaged over about 0.1 eV, so beside a steep edge they take in its tail.", "The rest of the states lies in shells that aren't named, such as most elements' outer s, or in no orbital, as between the atoms. Most metals' empty p shells aren't projected on, so their neighbours' counts and shares take in part of that weight.", "These states are calculated without spin–orbit coupling, which would split In 5p."], "caution": "The crystal's structure or ground state is in some doubt; see the notes after the results.", "values": {"filled_shells": {"Pd 4d": {"electrons_per_atom": 9.4, "centre_eV": -2.44, "lower_mark_eV": -4.2, "upper_mark_eV": -0.7}, "In 5s": {"electrons_per_atom": 1.1, "centre_eV": -6.22, "lower_mark_eV": -7.6, "upper_mark_eV": -1.3}, "In 5p": {"electrons_per_atom": 2.0, "centre_eV": -3.6, "lower_mark_eV": -5.2, "upper_mark_eV": -1.0}}, "states_at_the_fermi_level_per_eV_per_atom": 0.85, "mean_states_per_eV_per_atom_in_ranges_from_the_fermi_level": {"−1.5 to 0 eV": 1.5, "−0.3 to 0 eV": 1.37, "0 to 0.3 eV": 0.43, "0 to 1.5 eV": 0.28}, "shares_at_the_fermi_level_percent": {"Pd 4d": 81, "In 5p": 3, "In 5s": 2, "the rest": 14}, "states_at_the_fermi_level_per_eV_per_atom_of_its_element": {"Pd 4d": 0.92, "In 5s": 0.15, "In 5p": 0.23}}, "structure": {"cell": {"a": 5.646, "c": 4.539}, "sites": [["Mg", "1a", 0, 0, 0], ["Pd", "3j", 0.5013, 0.4987, 0], ["Pd", "3k", 0.8336, 0.1664, 0.5], ["In", "1d", "1/3", "2/3", 0.5]], "relaxed_in": "r²SCAN", "starting_structure": "a calculated one from the Alexandria database"}, "ground_state": {"method": "r²SCAN", "program": "our DFT code", "energy_above_hull_meV_per_atom": 24, "magnetic_order": "none"}, "notes_on_the_results": {"notes": ["Within 1.5 eV of the Fermi level the density of states, per eV and atom and averaged over about 0.1 eV, is highest (2.70) at −1.10 eV. It stays above half of that from −2.83 to −0.88 eV, which reaches beyond those 1.5 eV. Within 1.5 eV of the Fermi level it is lowest (0.20) at +1.00 eV.", "The remaining notes are on the crystal's structure and ground state.", "Another structure of this formula, one from OQMD in space group I4mm, lies 17 meV per atom below the crystal."]}, "run_times": {"this_property": ["Our DFT code, r²SCAN single point with density of states (8 atoms, 392 k-points, 2,940-point k-mesh for the density of states): 71 s on 4 vCPUs (AMD EPYC)."]}}